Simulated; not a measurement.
{"formula": "C10H12Cl2N2Si", "space_group": "C2/c", "property": "electric field gradients and quadrupole couplings", "method": {"name": "r²SCAN+rVV10", "program": "dft", "known_error": "In our tests on 74 crystals, 83 quadrupole couplings of various elements lay typically 10% from the measured ones, and within 25% four times in five, though small ones can be far off."}, "notes": ["The gradients are for atoms at rest. Vzz is the tensor's principal value of largest size. A coupling is the size of eQVzz/h, for the isotope's tabulated quadrupole moment Q (Stone, IAEA, INDC(NDS)-0833, 2021). A site's number counts its element's sites in the structure's order.", "Our tests had no ²H, and no ¹⁴N in a molecule. Where water or a CH₃, NH₃ or NH₄ group turns, a measured coupling is an average, and can be far smaller.", "The remaining notes are on the crystal's structure and ground state.", "In a crystal of molecules, the gap in r²SCAN+rVV10 was typically 35 to 45% narrower than by G₀W₀ in our tests."], "caution": "Some of these results are doubtful; see the notes after them.", "values": {"sites": {"N": {"Vzz_1e21_V_per_m2": -4.77, "asymmetry": 0.01, "isotope": "14N", "quadrupole_coupling_size_MHz": 2.36, "highest_NQR_line_MHz": 1.77}, "H1": {"Vzz_1e21_V_per_m2": 2.84, "asymmetry": 0.04, "isotope": "2H", "quadrupole_coupling_size_MHz": 0.196, "highest_NQR_line_MHz": 0.149}, "H2": {"Vzz_1e21_V_per_m2": 2.87, "asymmetry": 0.03, "isotope": "2H", "quadrupole_coupling_size_MHz": 0.198, "highest_NQR_line_MHz": 0.15}, "H3": {"Vzz_1e21_V_per_m2": 2.74, "asymmetry": 0.06, "isotope": "2H", "quadrupole_coupling_size_MHz": 0.19, "highest_NQR_line_MHz": 0.145}, "H4": {"Vzz_1e21_V_per_m2": 2.72, "asymmetry": 0.06, "isotope": "2H", "quadrupole_coupling_size_MHz": 0.188, "highest_NQR_line_MHz": 0.144}, "H5": {"Vzz_1e21_V_per_m2": 2.79, "asymmetry": 0.07, "isotope": "2H", "quadrupole_coupling_size_MHz": 0.193, "highest_NQR_line_MHz": 0.148}, "H6": {"Vzz_1e21_V_per_m2": 1.31, "asymmetry": 0.12, "isotope": "2H", "quadrupole_coupling_size_MHz": 0.091, "highest_NQR_line_MHz": 0.071}, "Si": {"Vzz_1e21_V_per_m2": -12.0, "asymmetry": 0.22}, "C1": {"Vzz_1e21_V_per_m2": 4.32, "asymmetry": 0.05}, "C2": {"Vzz_1e21_V_per_m2": 3.14, "asymmetry": 0.07}, "C3": {"Vzz_1e21_V_per_m2": 3.24, "asymmetry": 0.15}, "C4": {"Vzz_1e21_V_per_m2": 3.23, "asymmetry": 0.99}, "C5": {"Vzz_1e21_V_per_m2": -2.95, "asymmetry": 1.0}, "Cl": {"Vzz_1e21_V_per_m2": 12.6, "asymmetry": 0.05, "Vzz_axis": "towards a neighbouring Si", "isotope": "35Cl", "quadrupole_coupling_size_MHz": 25.0, "highest_NQR_line_MHz": 12.5}}}, "structure": {"cell": {"a": 15.176, "b": 6.177, "c": 14.124, "beta": 119.93}, "sites": [["N", "8f", 0.1809, 0.1218, 0.0725], ["H", "8f", 0.0428, 0.1322, 0.7106], ["H", "8f", 0.0655, 0.3388, 0.574], ["H", "8f", 0.1085, 0.2527, 0.2538], ["H", "8f", 0.1583, 0.1667, 0.4895], ["H", "8f", 0.1981, 0.4002, 0.1599], ["H", "8f", 0.2111, 0.072, 0.9183], ["Si", "4c", 0.25, 0.25, 0], ["C", "8f", 0.0812, 0.0577, 0.6718], ["C", "8f", 0.095, 0.176, 0.5967], ["C", "8f", 0.1178, 0.1533, 0.1961], ["C", "8f", 0.1456, 0.0813, 0.5487], ["C", "8f", 0.1674, 0.2374, 0.1446], ["Cl", "8f", 0.108, 0.4513, 0.8912]], "relaxed_in": "r²SCAN+rVV10", "starting_structure": "a measured one from the Crystallography Open Database"}, "ground_state": {"method": "r²SCAN+rVV10", "program": "dft", "energy_above_hull_meV_per_atom": 236, "magnetic_order": "none"}, "notes_on_the_results": {"notes": ["Among the atoms of Cl, Vzz lies along 2 different directions.", "By Löwdin's projections, Cl's p orbital along the axis of Vzz holds 1.68 electrons, and the two across it 1.94 each on average. These counts move charge from anions to cations, so they compare only between sites with like neighbours, and to about 0.03 electron. In our tests such counts followed large changes of a gradient, but not always those of about 10%.", "Where the asymmetry is near 1, Vzz's sign and axis say little."]}, "run_times": {"this_property": ["r²SCAN+rVV10 single point with electric field gradients (54 atoms, 80 k-points): 12 s on 16 vCPUs (AMD EPYC).", "r²SCAN+rVV10 single point (54 atoms, 80 k-points): 38 s on 16 vCPUs (Intel Xeon).", "Together these used 13 vCPU-minutes."]}}